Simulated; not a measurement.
{"formula": "C4H16Cl4CuN2O2", "space_group": "C2/c", "property": "orbital make-up of the electronic states", "method": {"name": "r²SCAN+rVV10, with Löwdin's projections of the states", "program": "our DFT code", "known_error": "In our tests on 61 crystals, our DFT code and VASP agreed within 0.05 eV on a centre and 1 point on a share nine times in ten, but another choice of orbitals often changes a share by 10 to 60% of itself, and typically moves a centre by 0.1 eV, or by 0.3 for an early metal's d and 0.7 for a metal's p."}, "notes": ["Our DFT code projects the states on free atoms' orbitals, made orthogonal by Löwdin's method, and our own script averages over energy, so counts and shares are approximate.", "A shell's centre is the mean energy of the middle 80% of its filled states, over all its element's atoms, and its marks are the means around their 10% and 90% points. Its count includes its share of the bonds, so a formally empty shell has one too.", "Energies are from the valence-band top, and states are counted down to −12 eV. A shell may have gaps between its marks, so its centre is a mean and needn't be a level. Weight in a distant band can pull a mark far out, and the centre too.", "The shares of the highest filled and the lowest empty state are means over any states that are degenerate with them. Those within 0.3 eV can differ, since a flatter band nearby can outweigh that state.", "The rest of the states lies in shells that aren't named, such as most elements' outer s, or in no orbital, as between the atoms. Most metals' empty p shells aren't projected on, so their neighbours' counts and shares take in part of that weight.", "The remaining notes are on the crystal's structure and ground state.", "r²SCAN binds monovalent Cu in halides too weakly against divalent Cu and the metal, by 0.3 to 0.5 eV for each Cu atom in our tests against measurement. So it makes the real CuCl, CuBr and CuI unstable, and halides with less Cu too stable.", "Without a U, the gap in r²SCAN+rVV10 of a compound with moments on an open d shell can be several times too narrow.", "r²SCAN+rVV10 can choose the wrong magnetic order, or give one to a crystal that really has none."], "caution": "Some of these results are doubtful; see the notes after them.", "values": {"filled_shells": {"N 2p": {"electrons_per_atom": 3.6, "centre_eV": -7.37, "lower_mark_eV": -10.7, "upper_mark_eV": -3.4}, "H 1s": {"electrons_per_atom": 0.5, "centre_eV": -6.07, "lower_mark_eV": -9.9, "upper_mark_eV": -3.4}, "Cu 3d": {"electrons_per_atom": 9.3, "centre_eV": -1.79, "lower_mark_eV": -3.4, "upper_mark_eV": -0.2}, "C 2p": {"electrons_per_atom": 2.9, "centre_eV": -5.37, "lower_mark_eV": -9.1, "upper_mark_eV": -3.3}, "O 2p": {"electrons_per_atom": 5.0, "centre_eV": -4.06, "lower_mark_eV": -7.6, "upper_mark_eV": -1.7}, "Cl 3p": {"electrons_per_atom": 5.6, "centre_eV": -1.64, "lower_mark_eV": -3.4, "upper_mark_eV": -0.4}}, "shares_within_0.3_eV_of_the_valence_band_top_percent": {"Cl 3p": 57, "Cu 3d": 40, "the rest": 1}, "shares_within_0.3_eV_of_the_conduction_band_bottom_percent": {"Cu 3d": 54, "Cl 3p": 43, "the rest": 3}, "shares_of_the_highest_filled_state_percent": {"Cl 3p": 77, "Cu 3d": 21, "O 2p": 1, "the rest": 1}, "shares_of_the_lowest_empty_state_percent": {"Cu 3d": 55, "Cl 3p": 41, "the rest": 3}, "other_spins_edge_below_the_valence_band_top_eV": 0.08, "other_spins_edge_above_the_conduction_band_bottom_eV": 3.95, "top_and_bottom_have_opposite_spins": true}, "structure": {"cell": {"a": 10.463, "b": 7.062, "c": 16.494, "beta": 103.96}, "sites": [["N", "8f", 0.2449, 0.2498, 0.0857], ["H", "8f", 0.0378, 0.0906, 0.6532], ["H", "8f", 0.0778, 0.2996, 0.6739], ["H", "8f", 0.1011, 0.4131, 0.0058], ["H", "8f", 0.1113, 0.0688, 0.0078], ["H", "8f", 0.1546, 0.2444, 0.8847], ["H", "8f", 0.1928, 0.2484, 0.1311], ["H", "8f", 0.2292, 0.4543, 0.5725], ["H", "8f", 0.2473, 0.0468, 0.5755], ["Cu", "4e", 0, 0.3467, 0.25], ["C", "8f", 0.2069, 0.4214, 0.0326], ["C", "8f", 0.2172, 0.0741, 0.0344], ["O", "8f", 0.0148, 0.2197, 0.6356], ["Cl", "8f", 0.0412, 0.2323, 0.3801], ["Cl", "8f", 0.1988, 0.473, 0.251]], "relaxed_in": "r²SCAN+rVV10", "starting_structure": "a measured one from the Crystallography Open Database"}, "ground_state": {"method": "r²SCAN+rVV10", "program": "our DFT code", "energy_above_hull_meV_per_atom": 87, "magnetic_order": "ferromagnetic", "kind_of_order_is_decided_in_this_method": false}, "notes_on_the_results": {"notes": ["What a shell has below the lowest energy that is counted, as in the 2s bands of N, O and F, is left out, so its count can be short. That limit may run through a band here, so the marks and centres of N 2p may depend on it.", "The remaining notes are on the crystal's structure and ground state.", "Its volume ends 6% smaller than in the measured structure from which it began. The calculation leaves out thermal and zero-point expansion.", "The magnetic order is undecided, since the lowest states are too close to rank with confidence."]}, "run_times": {"this_property": ["Our DFT code, r²SCAN+rVV10 single point with density of states (58 atoms, 5×5×5 k-mesh, 10×10×10 k-mesh for the density of states, spin-polarised): 5.4 min on 16 vCPUs (AMD EPYC)."]}}